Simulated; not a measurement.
{"formula": "C14H13NO3S", "space_group": "P-1", "property": "Bader charges", "method": {"name": "r²SCAN+rVV10, with Bader's analysis of the density", "program": "our DFT code", "known_error": "In our tests on over 100 crystals, our DFT code's and VASP's mean charges of an element differed by 0.01 e in the median, and by about 0.3 e at most, in perchlorates, where our DFT code's match a calculation with all the electrons."}, "notes": ["Sites are numbered by element in the order of the structure's list, and are given only where an element's atoms differ by 0.05 e or more.", "A Bader charge is not an oxidation state: in a salt it's usually smaller, and in an alloy it also counts how the atoms share the space.", "Our own script averages the atoms' charges, and gives any maximum of the density on a bond between two like atoms of a non-metal or metalloid to those atoms.", "The remaining notes are on the crystal's structure and ground state.", "In a crystal of molecules, the gap in r²SCAN+rVV10 was typically 35 to 45% narrower than by G₀W₀ in our tests."], "values": {"mean_charges_e": {"C": 0.07, "H": 0.1, "O": -1.32, "N": -1.43, "S": 3.15}, "charges_of_unlike_sites_e": {"C1": -0.03, "C2": -0.02, "C3": -0.02, "C4": -0.03, "C5": -0.03, "C6": -0.02, "C7": -0.03, "C8": -0.02, "C9": -0.02, "C10": 1.47, "C11": 0.0, "C12": -0.02, "C13": -0.02, "C14": -0.2, "H1": 0.08, "H2": 0.08, "H3": 0.02, "H4": 0.08, "H5": 0.04, "H6": 0.5, "H7": 0.05, "H8": 0.09, "H9": 0.05, "H10": 0.01, "H11": 0.07, "H12": 0.1, "H13": 0.08, "O1": -1.38, "O2": -1.38, "O3": -1.21}, "mean_basin_volumes_Å3": {"C": 10.3, "H": 5.9, "O": 17.2, "N": 13.5, "S": 5.6}}, "structure": {"cell": {"a": 5.333, "b": 10.231, "c": 10.981, "alpha": 85.43, "beta": 83.12, "gamma": 80.56}, "sites": [["C", "2i", 0.0113, 0.3904, 0.2647], ["C", "2i", 0.0732, 0.7487, 0.5503], ["C", "2i", 0.1223, 0.7027, 0.6695], ["C", "2i", 0.1181, 0.3, 0.501], ["C", "2i", 0.199, 0.4401, 0.3177], ["C", "2i", 0.2265, 0.8428, 0.4757], ["C", "2i", 0.2254, 0.0477, 0.1522], ["C", "2i", 0.2516, 0.393, 0.4366], ["C", "2i", 0.2469, 0.9275, 0.0984], ["C", "2i", 0.3474, 0.5417, 0.2568], ["C", "2i", 0.354, 0.1486, 0.8137], ["C", "2i", 0.3784, 0.0281, 0.7601], ["C", "2i", 0.4115, 0.0693, 0.2237], ["C", "2i", 0.4566, 0.8305, 0.1168], ["H", "2i", 0.0373, 0.577, 0.827], ["H", "2i", 0.0641, 0.1251, 0.1385], ["H", "2i", 0.1049, 0.9217, 0.4275], ["H", "2i", 0.1047, 0.9082, 0.0425], ["H", "2i", 0.1605, 0.2664, 0.5936], ["H", "2i", 0.1593, 0.5587, 0.0955], ["H", "2i", 0.2696, 0.7383, 0.7118], ["H", "2i", 0.1933, 0.2264, 0.8018], ["H", "2i", 0.2323, 0.0106, 0.7055], ["H", "2i", 0.3412, 0.8882, 0.5314], ["H", "2i", 0.3579, 0.7894, 0.4056], ["H", "2i", 0.3955, 0.4311, 0.479], ["H", "2i", 0.3917, 0.1632, 0.2658], ["O", "2i", 0.2564, 0.3848, 0.9564], ["O", "2i", 0.3591, 0.7009, 0.9362], ["O", "2i", 0.4903, 0.4152, 0.6953], ["N", "2i", 0.2935, 0.5903, 0.1393], ["S", "2i", 0.4818, 0.6793, 0.0473]], "relaxed_in": "r²SCAN+rVV10", "starting_structure": "a measured one from the Crystallography Open Database"}, "ground_state": {"method": "r²SCAN+rVV10", "program": "our DFT code", "energy_above_hull_meV_per_atom": 205, "magnetic_order": "none"}, "notes_on_the_results": {"notes": ["The remaining notes are on the crystal's structure and ground state.", "Its volume ends 8% smaller than in the measured structure from which it began. The calculation leaves out thermal and zero-point expansion."]}, "run_times": {"this_property": ["Our DFT code, r²SCAN+rVV10 single point with Bader charges (64 atoms, 72 k-points): 45 s on 16 vCPUs (Intel Xeon)."]}}